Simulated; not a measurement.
{"material": "SnS₂ on ZrNCl", "family": "stacked monolayers of unlike semiconductors", "design": {"first": "ZrNCl", "second": "SnS2"}, "what": "The band offsets of one monolayer on another. The barrier for an electron is the second sheet's conduction edge less the first's, and for a hole the first's valence edge less the second's. Where a sheet's two faces are of different elements, the one named last faces the other sheet. A polar sheet's free structure may be given either way up. No sheet's stability was tested. Structures are Cartesian, in Å.", "method": "Each free sheet is relaxed in r²SCAN+rVV10 within its structure type, after a rough relaxation in PBEsol. Its band edges against the vacuum are HSE06's, with r²SCAN's shift by spin–orbit coupling. A slightly strained common cell, relaxed in r²SCAN+rVV10, adds the dipole that joining makes. It stands for a twisted or incommensurate stack, on which the spacing and binding depend. The sheets' mixing of states and screening of each other are left out, as are excitons, and an alloy is one ordered cell. All is in VASP, without spin polarisation.", "check_against_measurements": {"summary": "No barrier for electrons was scored against a measurement in this family. Five between dichalcogenides of Mo, W or Pt were missed by 0.07 eV on average (Baranowski 2017, Li 2021, Catanzaro 2023, Zhao 2024, Zhang 2025). The one that was found for another sheet, from MoS₂ into BN, is converted from two measurements for holes that disagree (Xing 2020, Huberich 2026), and the calculation is 1.3 eV under their mean. The barrier for holes failed its check, mostly through doubtful measurements that it missed by up to 2.8 eV, as from WSe₂ into SnS₂ (Zribi 2019). It was 0.4 to 0.5 eV too small into BN from three dichalcogenides (Ulstrup 2019, Sushko 2020, Magorrian 2022), and 0.4 too large from MoSe₂ into PbI₂ (Xiao 2020). From WS₂ into GaS it is 0.97 eV, against 0.58 for stoichiometric GaS and 0.92 for a sulphur-poor film (Lu 2021). The least change below is a guess from those misses. No binding energy was checked.", "properties": {"barrier for electrons": {"bar": "unchecked", "least_change_taken_as_resolved": "0.6 eV"}}, "failed": {"barrier for holes": "an error in a change of 1.12 eV, against a bar of 0.35 and 1.07 for predicting no change, mostly through three doubtful measurements among nine"}}, "caution": "Some of these results are doubtful; see the notes after them.", "first": {"name": "ZrNCl", "formula": "ZrNCl", "structure_type": "like β-ZrNCl", "edges_against_the_facing_vacuum_eV": {"r2SCAN": {"valence": -6.923, "conduction": -4.716}, "HSE06": {"valence": -7.365, "conduction": -4.481}, "HSE06_with_spin_orbit_shift": {"valence": -7.365, "conduction": -4.483}}, "edges_in_this_cell's_zone": ["Γ", "K"], "gap_eV": 2.881, "least_direct_gap_eV": 3.187, "vacuum_rise_from_far_to_facing_side_eV": -0.0, "before_relaxing": {"symbols": ["Cl", "Zr", "N", "N", "Zr", "Cl"], "cell": [[3.62, 0.0, 0.0], [-1.81, 3.135012, 0.0], [0.0, 0.0, 20.143708]], "positions": [[1.81, 1.045004, 7.0], [0.0, 0.0, 8.771854], [-0.0, 2.090008, 9.221854], [0.0, 0.0, 10.921854], [-0.0, 2.090008, 11.371854], [1.81, 1.045004, 13.143708]]}, "relaxed": {"symbols": ["Cl", "Zr", "N", "N", "Zr", "Cl"], "cell": [[3.605669, 0.0, 0.0], [-1.802835, 3.122601, 0.0], [0.0, 0.0, 20.232315]], "positions": [[1.802835, 1.040867, 7.0], [0.0, -0.0, 8.803427], [0.0, 2.081734, 9.259078], [0.0, -0.0, 10.973237], [0.0, 2.081734, 11.428889], [1.802835, 1.040867, 13.232315]]}}, "second": {"name": "SnS2", "formula": "SnS2", "structure_type": "octahedra, like CdI₂", "edges_against_the_facing_vacuum_eV": {"r2SCAN": {"valence": -7.094, "conduction": -5.125}, "HSE06": {"valence": -7.396, "conduction": -4.936}, "HSE06_with_spin_orbit_shift": {"valence": -7.391, "conduction": -4.934}}, "edges_in_this_cell's_zone": ["0.28 Å⁻¹ from Γ", "M"], "gap_eV": 2.457, "least_direct_gap_eV": 2.74, "vacuum_rise_from_far_to_facing_side_eV": 0.0, "before_relaxing": {"symbols": ["S", "Sn", "S"], "cell": [[3.4892, 0.0, 0.0], [-1.7446, 3.021736, 0.0], [0.0, 0.0, 16.753491]], "positions": [[-0.0, 2.014491, 7.0], [0.0, 0.0, 8.376745], [1.7446, 1.007245, 9.753491]]}, "relaxed": {"symbols": ["S", "Sn", "S"], "cell": [[3.656027, 0.0, 0.0], [-1.828014, 3.166213, 0.0], [0.0, 0.0, 16.933342]], "positions": [[-0.0, 2.110808, 7.0], [-0.0, 0.0, 8.466671], [1.828014, 1.055404, 9.933342]]}}, "alignment": "type I, with both carriers lowest in SnS₂", "barriers_from_first_into_second_eV": {"electron": -0.419, "hole": -0.006}, "stack": {"principal_strains": [[0.007, 0.007], [-0.0069, -0.0069]], "spacing_A": 3.399, "rigid_binding_meV_per_A2": 12.27, "rise_of_second_sheet_by_the_dipole_eV": 0.031, "before_relaxing": {"symbols": ["Cl", "Zr", "N", "N", "Zr", "Cl", "Cl", "Zr", "N", "N", "Zr", "Cl", "Cl", "Zr", "N", "N", "Zr", "Cl", "Cl", "Zr", "N", "N", "Zr", "Cl", "Cl", "Zr", "N", "N", "Zr", "Cl", "Cl", "Zr", "N", "N", "Zr", "Cl", "Cl", "Zr", "N", "N", "Zr", "Cl", "S", "Sn", "S", "S", "Sn", "S", "S", "Sn", "S", "S", "Sn", "S", "S", "Sn", "S", "S", "Sn", "S", "S", "Sn", "S"], "cell": [[9.606552, 0.0, 0.0], [4.803277, 8.319519, 0.0], [0.0, 0.0, 26.504657]], "positions": [[7.548005, 5.150178, 7.0], [8.234188, 7.131016, 8.803427], [9.606553, 5.546345, 9.259078], [8.234188, 7.131016, 10.973237], [9.606553, 5.546345, 11.428889], [7.548005, 5.150178, 13.232315], [10.978917, 3.961675, 7.0], [11.6651, 5.942513, 8.803427], [3.430912, 4.357843, 9.259078], [11.6651, 5.942513, 10.973237], [3.430912, 4.357843, 11.428889], [10.978917, 3.961675, 13.232315], [4.803276, 2.773172, 7.0], [5.489459, 4.754011, 8.803427], [6.861823, 3.16934, 9.259078], [5.489459, 4.754011, 10.973237], [6.861823, 3.16934, 11.428889], [4.803276, 2.773172, 13.232315], [8.234187, 1.58467, 7.0], [8.92037, 3.565508, 8.803427], [10.292735, 1.980838, 9.259078], [8.92037, 3.565508, 10.973237], [10.292735, 1.980838, 11.428889], [8.234187, 1.58467, 13.232315], [2.058546, 0.396167, 7.0], [2.744729, 2.377005, 8.803427], [4.117094, 0.792335, 9.259078], [2.744729, 2.377005, 10.973237], [4.117094, 0.792335, 11.428889], [2.058546, 0.396167, 13.232315], [10.292735, 7.527183, 7.0], [6.175641, 1.188503, 8.803427], [12.351282, 7.923351, 9.259078], [6.175641, 1.188503, 10.973237], [12.351282, 7.923351, 11.428889], [10.292735, 7.527183, 13.232315], [4.117094, 6.33868, 7.0], [0.0, 0.0, 8.803427], [6.175641, 6.734848, 9.259078], [0.0, 0.0, 10.973237], [6.175641, 6.734848, 11.428889], [4.117094, 6.33868, 13.232315], [9.916553, 5.716346, 19.504657], [11.288918, 7.301016, 18.037986], [9.23037, 7.697184, 16.571315], [9.23037, 2.150838, 19.504657], [10.602735, 3.735508, 18.037986], [8.544188, 4.131676, 16.571315], [6.485641, 4.527844, 19.504657], [7.858006, 6.112513, 18.037986], [5.799459, 6.508681, 16.571315], [5.799459, 0.962336, 19.504657], [7.171823, 2.547005, 18.037986], [5.113276, 2.943174, 16.571315], [3.05473, 3.339341, 19.504657], [4.427094, 4.924011, 18.037986], [11.975099, 5.320179, 16.571315], [7.171824, 8.093352, 19.504657], [3.740912, 1.358503, 18.037986], [1.682364, 1.754671, 16.571315], [13.347465, 6.904849, 19.504657], [0.31, 0.17, 18.037986], [7.858005, 0.566168, 16.571315]]}, "relaxed": {"symbols": ["Cl", "Zr", "N", "N", "Zr", "Cl", "Cl", "Zr", "N", "N", "Zr", "Cl", "Cl", "Zr", "N", "N", "Zr", "Cl", "Cl", "Zr", "N", "N", "Zr", "Cl", "Cl", "Zr", "N", "N", "Zr", "Cl", "Cl", "Zr", "N", "N", "Zr", "Cl", "Cl", "Zr", "N", "N", "Zr", "Cl", "S", "Sn", "S", "S", "Sn", "S", "S", "Sn", "S", "S", "Sn", "S", "S", "Sn", "S", "S", "Sn", "S", "S", "Sn", "S"], "cell": [[9.606552, 0.0, 0.0], [4.803277, 8.319519, 0.0], [0.0, 0.0, 26.555334]], "positions": [[7.546942, 5.14981, 7.000053], [8.23432, 7.130717, 8.79688], [9.606533, 5.546592, 9.244822], [8.235218, 7.130939, 10.956602], [9.606681, 5.546359, 11.405407], [7.544538, 5.152536, 13.203455], [10.979604, 3.961109, 7.000054], [11.664686, 5.942325, 8.796763], [3.430697, 4.357994, 9.246162], [11.664974, 5.941064, 10.956256], [3.431618, 4.357797, 11.406165], [10.978123, 3.959819, 13.206215], [4.803185, 2.773208, 7.001109], [5.489083, 4.754155, 8.797274], [6.862067, 3.169462, 9.24613], [5.489736, 4.754475, 10.956747], [6.86133, 3.16894, 11.405222], [4.799364, 2.77084, 13.188647], [8.23418, 1.584305, 7.0], [8.920399, 3.566084, 8.796632], [10.292144, 1.981158, 9.245069], [8.919984, 3.567085, 10.956062], [10.291548, 1.981531, 11.404435], [8.236103, 1.59081, 13.198206], [2.058005, 0.396293, 7.000012], [2.744677, 2.377036, 8.797103], [4.116684, 0.792277, 9.246255], [2.743182, 2.377432, 10.956417], [4.116301, 0.793437, 11.405392], [2.059535, 0.391589, 13.20362], [10.292695, 7.528304, 7.000047], [6.175548, 1.188781, 8.797006], [12.350957, 7.923097, 9.245077], [6.175531, 1.187948, 10.956211], [12.350887, 7.922497, 11.403924], [10.299279, 7.527539, 13.198537], [4.11719, 6.339052, 7.000026], [1.4e-05, 2.1e-05, 8.796097], [6.175915, 6.735015, 9.245178], [-6.3e-05, -1.2e-05, 10.956874], [6.176361, 6.735415, 11.405159], [4.115629, 6.339461, 13.205669], [9.917054, 5.716561, 19.551349], [11.289004, 7.30066, 18.076288], [9.223989, 7.699987, 16.601519], [9.230706, 2.149253, 19.551872], [10.603393, 3.73584, 18.075374], [8.546898, 4.125411, 16.597457], [6.48972, 4.530421, 19.553964], [7.8567, 6.112386, 18.074621], [5.801826, 6.50852, 16.595502], [5.801908, 0.960615, 19.555334], [7.173151, 2.547738, 18.079235], [5.118077, 2.944436, 16.610781], [3.053605, 3.340637, 19.555016], [4.427342, 4.925349, 18.077566], [11.976081, 5.321687, 16.595046], [7.169644, 8.092941, 19.554386], [3.739765, 1.357116, 18.080166], [1.681986, 1.757882, 16.597245], [13.349022, 6.903224, 19.553442], [0.309621, 0.16948, 18.076094], [7.853989, 0.561118, 16.600887]]}}, "notes_on_the_results": {"warnings": ["One barrier is too near zero for this method to settle the type of alignment."]}, "run_times": ["r²SCAN+rVV10 relaxation of a free sheet in VASP, on 9×9 k-points, 2 runs (3 to 6 atoms): 256 to 599 s each on 16 vCPUs (AMD EPYC).", "r²SCAN and HSE06 bands of a free sheet in VASP, on 18×18 k-points, 2 runs (3 to 6 atoms): 174 to 616 s each on 16 vCPUs (AMD EPYC, Intel Xeon).", "r²SCAN bands of a free sheet with spin–orbit coupling in VASP, on 36×36 k-points, 2 runs (3 to 6 atoms): 240 to 454 s each on 16 vCPUs (AMD EPYC, Intel Xeon).", "r²SCAN+rVV10 search for the stack's spacing in VASP, on 3×3 k-points (63 atoms): 5,294 s on 16 vCPUs (AMD EPYC).", "r²SCAN+rVV10 relaxation of the stack in VASP, on 3×3 k-points (63 atoms): 2,913 s on 16 vCPUs (AMD EPYC).", "r²SCAN+rVV10 energy and dipole of the stack in VASP, on 3×3 k-points (63 atoms): 1,538 s on 16 vCPUs (AMD EPYC).", "r²SCAN+rVV10 energy and dipole of the stack's lower sheet in VASP, on 3×3 k-points (42 atoms): 466 s on 16 vCPUs (AMD EPYC).", "r²SCAN+rVV10 energy and dipole of the stack's upper sheet in VASP, on 3×3 k-points (21 atoms): 527 s on 16 vCPUs (Intel Xeon)."]}